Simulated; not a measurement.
{"title": "H₂O breaking the C–C back bond of (*C)₂(*CH)CH, on diamond(100)-(2×1), with one H on each dimer atom", "sort": "cleavage of a back bond", "process": "chemical etching, by neutral molecules or atoms in a vacuum, with no ions, light or solvent", "equation": "(*C)₂(*CH)CH + H₂O(g) → (*C)(*CH)CH(OH) + *CH", "notation": "A star marks an atom that is bound to the rest of the solid, a dot a dangling bond, and (g) one molecule or atom in the gas.", "surface": "diamond(100)-(2×1), with one H on each dimer atom.", "molecules": ["H₂O, water"], "series": [{"series": "A molecule breaks one of a surface atom's bonds (the proton's relay: none; the surface: diamond(100)-(2×1), with one H on each dimer atom; the site: 1; the bond: to *C (a back bond); the atom's end groups: H; the atom's bonds to the solid: 3)", "what_changes": "the etchant", "here": "H₂O"}, {"series": "A molecule breaks one of a surface atom's bonds (the etchant: H₂O; the proton's relay: none; the surface: diamond(100)-(2×1), with one H on each dimer atom; the site: 1; the atom's end groups: H; the atom's bonds to the solid: 3; the kind of bond: one to the solid)", "what_changes": "the bond", "here": "to *C (a back bond)"}, {"series": "A molecule breaks one of a surface atom's bonds (the etchant: H₂O; the proton's relay: none; the atom's end groups: H; the atom's bonds to the solid: 3; the kind of bond: one to the solid)", "what_changes": "the surface and its site, and where an atom has unlike bonds the one that breaks", "here": "diamond(100)-(2×1), with one H on each dimer atom; site 1; (*C)₂(*CH)CH; bond to *C (a back bond)"}], "method": {"slab": "The slab was cut from the bulk crystal, with 8 atomic layers and a back of H-ended dimers. The lowest 3 layers and their H are held. For this record DFT relaxed all but the 64 held atoms of the slab's 160 (C₁₂₈H₃₂), in a periodic cell of 10.06 by 10.06 Å at 90° (1.01 nm²) that is 25 Å high. The cell's sides and the held atoms' places were set beforehand, with our DFT code, another plane-wave PAW code.", "dft": "Plane-wave PAW DFT in VASP 6.6.1, with a cutoff of 500 eV, a 2×2 mesh of k-points shifted from Γ by 0.5 and 0.5 of a step, Gaussian smearing of 0.01 eV and a dipole correction. Each gas is one molecule in a box, at the same cutoff. The PAW datasets are VASP's C_GW_new, H_GW and O_GW_new, whose projectors are applied in real space on slabs. Structures were converged on r²SCAN+rVV10's own forces, to 0.03 eV/Å unless a doubt says otherwise, by our optimiser, in which a learned potential only chooses the next point. Each energy is then a single point from a fresh start, with its total moment held at a whole number. Where a closed shell on a slab had orbitals that polarise easily, or a narrow gap, a start with opposed moments was tried too, and a triplet if that won, if the gap was narrow or, in r²SCAN+rVV10, if one atom had filled and empty levels close together. A molecule with a small gap was tried at other total moments. Other methods began from r²SCAN+rVV10's moments, and on a slab kept an open shell's total. The lowest state is given, and that search can miss a lower one. The values in HSE06-D3(BJ), rev-vdW-DF2 and RPBE are such single points on r²SCAN+rVV10's structures, and not those methods' own minima or saddles. RPBE has no dispersion term, so can put a state that dispersion binds, as it does a large adsorbed molecule, far too high. Short launches in RPBE start each run, seed its spins, and print the charges of r²SCAN+rVV10's orbitals, which they then hold still. Their energies and forces, of which VASP can warn, aren't used. HSE06's exact exchange is on VASP's coarser grid (PRECFOCK = Fast), which by an estimate puts about 1% of such cases off by 0.02 to 0.05 eV, or over 10% of a small value.", "search": "Paths were searched with the potential PET-MAD (PET-MAD-S 1.6, learned from r²SCAN without spin), with D3(BJ) added. From 2 choices of reacting atoms it relaxed 101 poses with the bonds half made, tried to climb from 7 of them to saddles, and drove the bonds from 26 other starts, and found 2 paths, repeats included. One of the lowest paths was then tried in DFT. Each saddle has a negative curvature in DFT, and was followed down on both sides. A lower path, or another reaction altogether, may exist. Any barrier between the gas and the path's start wasn't searched for in DFT. Beside those counts, a second search from 22 new starts, with another learned potential, offered DFT no further path. The lowest product was also sought by a second search, from new starts.", "clusters": "A value “on a cluster” is the slab's in HSE06-D3(BJ), plus the named method's less HSE06-D3(BJ)'s on C9H18O, which is cut from each structure around the reacting atoms, with H on its 12 cut bonds. A gas is its own cluster. Those runs are PySCF's, all-electron and scalar-relativistic (X2C), with density fitting and no counterpoise correction. The functionals are in x2c-TZVPPall with added diffuse functions, and the VV10 and rVV10 terms are evaluated on densities that were converged without them. CCSD(T) is on restricted Hartree–Fock orbitals in x2c-TZVPPall, with a frozen core, and without the empty natural orbitals that MP2 and HSE06 hardly fill. MP2 adds those orbitals and the step to x2c-QZVPPall with diffuse functions, without extrapolating. Whatever the cluster leaves out, such as most of a molecule's binding by dispersion, stays the hybrid's. As a test of the cut, the change from r²SCAN+rVV10 to HSE06-D3(BJ) in the barrier differs by 0.03 eV between cluster and slab, or 1% of that value. In six steps of deposition, ωB97M-V's values on a cluster lay a mean 0.07 eV (6%) from its values on the whole slab in our DFT code, mostly binding more, and 0.19 eV (25%) for one adsorption.", "zero_point_terms": "They are harmonic, from the vibrations of 13 atoms at and around the reacting bonds, with all the others held. DFT's are from central differences of 0.03 Å, which soften the turning of an X–H, so that a free H₂'s or HF's reads up to about 200i cm⁻¹. "}, "known_errors": ["Where 17 saddles from the same search were set against experiments, mostly for small molecules on silicon and metals, r²SCAN+rVV10's energy from the gas was off by 0.38 eV on average (70% of their mean size), and too low in 16. Against seven measured activation energies of eliminations from silanes, halodisilanes and germanes in the gas, r²SCAN+rVV10 with zero-point terms was off by 0.18 eV on average (8%), and missed our mark on the changes between like reactions (0.28 eV off, or about 100% of their mean size). On those molecules ωB97M-V (7%) and CCSD(T) (5%) met our marks. The highest step of one atom's removal didn't predict the measured activation energies of eight whole etches of Si and SiO₂, and missed our mark. Three of those, all by halogens or their atoms, had a stage for which no path to a stable product was found, and the other five were off by 0.8 eV on average (about 80%). These checks, and any counts of repeated searches, are from calculations in our DFT code, another code. The quickest 26 of 28 steps that were searched afresh in both codes had the same sort of outcome, though in one a search found only a part of the path. Their r²SCAN+rVV10 barriers and other energies differed by a mean 0.018 eV (under 2%), and by at most 0.05 eV but for two reaction energies (0.13 and 0.28 eV), whose searches probably found different products. The other 2 weren't compared.", "In a random 44 steps with a whole barrier, a harder search from another seed moved that by a mean 0.04 eV (3%), and lowered no highest saddle by over 0.05 eV, but in two it found only a barrier 0.3 or 0.5 eV (5 or 48%) higher. Of eight with a partial or stray path, it lowered one by 1.05 eV (75% of those barriers' mean). Of 11 with no barrier, it gave a saddle in one. ", "Energies are electronic ones, extrapolated to no smearing, with no zero-point, thermal or entropy terms and no spin–orbit coupling. They hold for this slab and coverage, and the slab's size wasn't varied for this case."], "reacting_bonds": {"mechanism_searched": "The reacting C atom gains OH, and the C atom from which it parts gains H.", "site_and_mechanism": "directly", "bonds_to_form": ["C113–O161", "C102–H162"], "bonds_to_break": ["O161–H162", "C113–C102"]}, "outcome": "One saddle was found on the path.", "values": [{"quantity": "barrier", "definition": "The energy of the saddle less that of the path's start.", "eV": {"r²SCAN+rVV10": 5.11, "CCSD(T) on a cluster": 5.56, "HSE06-D3(BJ)": 5.44, "rev-vdW-DF2": 4.93, "RPBE": 5.27, "ωB97M-V on a cluster": 5.6}, "agreement": "The slab's 3 methods with dispersion span 0.51 eV, or 10% of r²SCAN+rVV10's value.", "zero_point_term_to_add_eV": {"r²SCAN+rVV10": -0.01}}, {"quantity": "saddle's energy from the gas", "definition": "The energy of the saddle less that of the reactants apart. It's negative where the saddle lies below the gas's level.", "eV": {"r²SCAN+rVV10": 4.97, "CCSD(T) on a cluster": 5.46, "HSE06-D3(BJ)": 5.33, "rev-vdW-DF2": 4.83, "RPBE": 5.33, "ωB97M-V on a cluster": 5.5}, "agreement": "The slab's 3 methods with dispersion agree on the sign, and span 0.50 eV, or 10% of r²SCAN+rVV10's value. RPBE, without dispersion, has the same sign as r²SCAN+rVV10.", "zero_point_term_to_add_eV": {"r²SCAN+rVV10": 0.0}}, {"quantity": "reverse barrier", "definition": "The energy of the saddle less that of the path's end.", "eV": {"r²SCAN+rVV10": 1.48, "CCSD(T) on a cluster": 1.85, "HSE06-D3(BJ)": 1.75, "rev-vdW-DF2": 1.33, "RPBE": 1.24, "ωB97M-V on a cluster": 1.92}, "agreement": "The slab's 3 methods with dispersion span 0.42 eV, or 28% of r²SCAN+rVV10's value.", "zero_point_term_to_add_eV": {"r²SCAN+rVV10": -0.21}}, {"quantity": "largest rise", "definition": "Each method's own largest rise from one state to a later one, between the reactants and the products, among the states that it calculated. In r²SCAN+rVV10 it's from the path's start to the saddle.", "eV": {"r²SCAN+rVV10": 5.11, "CCSD(T) on a cluster": 5.56, "HSE06-D3(BJ)": 5.44, "rev-vdW-DF2": 4.93, "RPBE": 5.33, "ωB97M-V on a cluster": 5.6}, "agreement": "The slab's 3 methods with dispersion span 0.51 eV, or 10% of r²SCAN+rVV10's value.", "zero_point_term_to_add_eV": {"r²SCAN+rVV10": -0.01}}, {"quantity": "adsorption energy", "definition": "The energy of the path's start less that of the reactants apart. It's negative where the gas binds, before it reacts. Only places near the reacting sites were searched.", "eV": {"r²SCAN+rVV10": -0.14, "CCSD(T) on a cluster": -0.1, "HSE06-D3(BJ)": -0.11, "rev-vdW-DF2": -0.11, "RPBE": 0.06, "ωB97M-V on a cluster": -0.1}, "agreement": "The slab's 3 methods with dispersion agree on the sign, and span 0.03 eV, or 21% of r²SCAN+rVV10's value. RPBE, without dispersion, has the opposite sign to r²SCAN+rVV10.", "zero_point_term_to_add_eV": {"r²SCAN+rVV10": 0.01}}, {"quantity": "reaction energy", "definition": "The energy of the path's end less that of the reactants apart. It's negative where the step releases energy. The product is the minimum in which this path ends, and may not be the lowest.", "eV": {"r²SCAN+rVV10": 3.49, "CCSD(T) on a cluster": 3.61, "HSE06-D3(BJ)": 3.58, "rev-vdW-DF2": 3.5, "RPBE": 4.1, "ωB97M-V on a cluster": 3.59}, "agreement": "The slab's 3 methods with dispersion agree on the sign, and span 0.09 eV, or 3% of r²SCAN+rVV10's value. RPBE, without dispersion, has the same sign as r²SCAN+rVV10.", "zero_point_term_to_add_eV": {"r²SCAN+rVV10": 0.21}}], "rate_constants": {"about": "log₁₀ of rates in s⁻¹ over one saddle at one site, by harmonic transition-state theory. Each takes its method's energies, and r²SCAN+rVV10's quantum vibrations of the atoms that the zero-point terms cover, with those under 50 cm⁻¹ raised to that. The spread is that of the methods with dispersion. It isn't the whole error, since tunnelling, other paths, anharmonic motion and the other atoms' entropy are left out. None is given where a barrier is too low for the theory, or from a molecule that the method binds by under 3kT. They haven't been checked against measurements, and aren't rates of growth or etching.", "tables": [{"of": "From the gas over the saddle. It's for a free site and an ideal gas at 1 Torr, and holds while adsorbed molecules mostly desorb again. None is given where they would mostly fill the site.", "rates": [{"celsius": 25, "log10_per_second": {"r²SCAN+rVV10": -81.1, "CCSD(T) on a cluster": -89.3, "HSE06-D3(BJ)": -87.2, "rev-vdW-DF2": -78.7, "RPBE": -87.2, "ωB97M-V on a cluster": -90.1}, "spread_in_decades": 11.4}, {"celsius": 250, "log10_per_second": {"r²SCAN+rVV10": -44.9, "CCSD(T) on a cluster": -49.6, "HSE06-D3(BJ)": -48.4, "rev-vdW-DF2": -43.5, "RPBE": -48.4, "ωB97M-V on a cluster": -50.1}, "spread_in_decades": 6.6}, {"celsius": 600, "log10_per_second": {"r²SCAN+rVV10": -25.6, "CCSD(T) on a cluster": -28.4, "HSE06-D3(BJ)": -27.6, "rev-vdW-DF2": -24.7, "RPBE": -27.6, "ωB97M-V on a cluster": -28.6}, "spread_in_decades": 3.9}]}, {"of": "From the path's start over the saddle. The molecule can desorb instead, so this doesn't rank gases by how readily they react.", "rates": [{"celsius": 25, "log10_per_second": {"r²SCAN+rVV10": -75.4, "CCSD(T) on a cluster": -83.0, "HSE06-D3(BJ)": -81.1, "rev-vdW-DF2": -72.5, "RPBE": null, "ωB97M-V on a cluster": -83.8}, "spread_in_decades": 11.3}]}, {"of": "Backwards from the path's end over the saddle.", "rates": [{"celsius": 25, "log10_per_second": {"r²SCAN+rVV10": -8.2, "CCSD(T) on a cluster": -14.5, "HSE06-D3(BJ)": -12.7, "rev-vdW-DF2": -5.6, "RPBE": -4.1, "ωB97M-V on a cluster": -15.6}, "spread_in_decades": 10.0}, {"celsius": 250, "log10_per_second": {"r²SCAN+rVV10": 1.4, "CCSD(T) on a cluster": -2.1, "HSE06-D3(BJ)": -1.2, "rev-vdW-DF2": 2.9, "RPBE": 3.8, "ωB97M-V on a cluster": -2.8}, "spread_in_decades": 5.7}, {"celsius": 600, "log10_per_second": {"r²SCAN+rVV10": 6.6, "CCSD(T) on a cluster": 4.5, "HSE06-D3(BJ)": 5.1, "rev-vdW-DF2": 7.5, "RPBE": 8.0, "ωB97M-V on a cluster": 4.1}, "spread_in_decades": 3.4}]}]}, "notes": ["A separate search over sites and conformers found no product of this equation alone that lies more than 0.05 eV below this path's."], "states": {"about": "All of these are r²SCAN+rVV10's, unless a key names another method. An atom's number is its place in the cell, and a bonded neighbour is any atom within about 1.3 times the sum of the covalent radii, which at a saddle can be a mere contact. Energies count from the surface before the step, with any arriving gas far away. An imaginary wavenumber is from DFT's curvature along a direction that the optimiser's model gave, so its size is roughly a lower limit. Stiff vibrations are the harmonic ones above 1300 cm⁻¹, of the atoms around the reacting bonds alone. A slab's gap and edges are those of the whole thin slab at its k-points, surface states and underside included, so they aren't the material's own. Those points omit Γ, so they can overstate even the slab's gap, and serve only to compare states. Where a molecule has no bound empty level, its LUMO is a state of its box. The dipole is the whole cell's, and is positive where its positive end is on top. Bader's charges are from VASP's smooth valence density, in basins that critic2 found, and in tests lay up to 0.23 e from those of our DFT code (about 6% of Si's, and 10% of H's). ", "in_order": [{"state": "the surface before the step", "is": "a minimum", "lengths_Å": {"C113–C102": 1.54}, "stiff_vibrations_per_cm": [1309, 3018, 3024, 3031], "bonded_neighbours_Å": {"C102": "C85 1.53, C117 1.54, C113 1.54, C86 1.56", "C113": "H145 1.10, C98 1.54, C102 1.54, C116 1.62"}, "bader_charges_e": {"C102": 0.0, "C113": 0.03}, "gap_eV": {"r²SCAN+rVV10": 4.36, "HSE06-D3(BJ)": 4.62}, "band_edges_from_the_vacuum_eV": {"r²SCAN+rVV10": {"highest_filled": -4.66, "lowest_empty": -0.3}, "HSE06-D3(BJ)": {"highest_filled": -5.11, "lowest_empty": -0.49}}, "dipole_e_Å": 0.0}, {"state": "the arriving gas", "is": "a molecule of H₂O", "lengths_Å": {"O161–H162": 0.96}, "stiff_vibrations_per_cm": [1629, 3778, 3882], "bonded_neighbours_Å": {"O161": "H162 0.96, H163 0.96", "H162": "O161 0.96"}, "bader_charges_e": {"O161": -1.25, "H162": 0.62}, "homo_lumo_gap_eV": {"r²SCAN+rVV10": 7.19, "HSE06-D3(BJ)": 7.95}}, {"state": "the path's start", "is": "a minimum", "energy_eV": -0.14, "lengths_Å": {"C113–O161": 4.0, "C102–H162": 3.33, "O161–H162": 0.96, "C113–C102": 1.54}, "stiff_vibrations_per_cm": [1304, 1620, 2990, 3015, 3023, 3744, 3853], "bonded_neighbours_Å": {"C102": "C85 1.53, C117 1.54, C113 1.54, C86 1.56", "C113": "H145 1.10, C98 1.54, C102 1.54, C116 1.62", "O161": "H163 0.96, H162 0.96", "H162": "O161 0.96"}, "bader_charges_e": {"C102": 0.0, "C113": 0.03, "O161": -1.24, "H162": 0.61, "sum over the atoms from the gas": -0.02}, "gap_eV": {"r²SCAN+rVV10": 4.15, "HSE06-D3(BJ)": 4.44}, "dipole_e_Å": 0.01}, {"state": "the saddle", "is": "a saddle", "energy_eV": 4.97, "lengths_Å": {"C113–O161": 2.17, "C102–H162": 1.14, "O161–H162": 1.88, "C113–C102": 2.31}, "angles_deg": {"H162–O161–C113": 39, "C102–C113–O161": 78, "O161–H162–C102": 136, "C113–C102–H162": 26}, "imaginary_wavenumber_per_cm": 384, "stiff_vibrations_per_cm": [1315, 1478, 2279, 3038, 3142, 3231, 3748], "bonded_neighbours_Å": {"C102": "H162 1.14, C117 1.51, C85 1.51, C86 1.52", "C113": "H145 1.07, H162 1.37, C116 1.55, C98 1.57", "O161": "H163 0.97", "H162": "C102 1.14, C113 1.37"}, "bader_charges_e": {"C102": -0.03, "C113": 0.06, "O161": -1.1, "H162": 0.07, "sum over the atoms from the gas": -0.49}, "gap_eV": {"r²SCAN+rVV10": 2.34, "HSE06-D3(BJ)": 3.23}, "dipole_e_Å": -0.32}, {"state": "the path's end", "is": "a minimum", "energy_eV": 3.49, "lengths_Å": {"C113–O161": 1.43, "C102–H162": 1.05, "O161–H162": 1.84, "C113–C102": 2.59}, "bonded_neighbours_Å": {"C102": "H162 1.05, C86 1.51, C117 1.51, C85 1.52", "C113": "H145 1.08, O161 1.43, C116 1.55, C98 1.74", "O161": "H163 0.96, C113 1.43", "H162": "C102 1.05"}, "bader_charges_e": {"C102": 0.04, "C113": 0.49, "O161": -1.16, "H162": 0.0, "sum over the atoms from the gas": -0.56}, "gap_eV": {"r²SCAN+rVV10": 3.94, "HSE06-D3(BJ)": 4.3}, "dipole_e_Å": 0.1}]}, "structures": {"about": "Positions in Å of the reacting groups and the atoms that hold them, with the vacuum along +z. The minima and saddles are r²SCAN+rVV10's. The slab is periodic in its plane, so two bonded atoms may be printed a cell apart.", "the path's start": "C85 8.80 7.59 11.31; C86 8.80 10.07 11.49; C98 6.29 8.74 12.31; C102 8.80 8.74 12.31; C113 7.55 8.37 13.12; C116 7.55 6.75 13.10; C117 10.06 8.37 13.12; H145 7.53 8.79 14.13; O161 9.08 10.36 16.23; H162 8.87 9.82 15.47; H163 9.03 9.75 16.98", "the saddle": "C85 8.78 7.62 11.34; C86 8.84 10.11 11.47; C98 6.22 8.70 12.39; C102 8.96 8.81 12.25; C113 7.15 8.12 13.51; C116 7.50 6.65 13.16; C117 10.13 8.40 13.10; H145 6.67 8.16 14.48; O161 8.26 9.33 14.93; H162 8.20 8.91 13.10; H163 7.66 9.27 15.69", "the path's end": "C85 8.78 7.62 11.34; C86 8.87 10.11 11.43; C98 6.22 8.67 12.46; C102 8.92 8.84 12.24; C113 7.06 7.92 13.80; C116 7.49 6.56 13.19; C117 10.11 8.42 13.08; H145 6.26 7.64 14.47; O161 7.94 8.63 14.68; H162 8.11 9.00 12.88; H163 7.38 8.97 15.38"}, "run_times": ["search for the step's paths with the learned potential PET-MAD and D3(BJ) (163 atoms): 7,190 s on 16 vCPUs (Intel Xeon).", "starts for a second search with the learned potential PET-MAD and D3(BJ) (163 atoms): 331 s on 8 vCPUs (AMD EPYC).", "searches for saddles and their ends with a learned potential, and not DFT (163 atoms): 83 s on one shared H100.", "search for the lowest product with the learned potential PET-MAD and D3(BJ) (163 atoms): 628 s on 16 vCPUs (AMD EPYC).", "first guesses at the step's saddles with the learned potential PET-MAD and D3(BJ) (163 atoms): 450 s on 16 vCPUs (AMD EPYC).", "relaxations with a learned potential, and not DFT (163 atoms): 30 s on one shared H100.", "checks of the proposed structures with the learned potential PET-MAD and D3(BJ) (163 atoms): 16 s on 8 vCPUs (Intel Xeon).", "single points of a molecule or a capped cluster in HSE06-D3(BJ), ωB97M-V, r²SCAN+rVV10, in a triple-zeta basis, in PySCF, 5 runs (3 to 28 atoms): 12 to 286 s each on 8 vCPUs (AMD EPYC, Intel Xeon).", "CCSD(T) of a molecule or a capped cluster in a triple-zeta basis, with MP2 in a quadruple-zeta one, in PySCF, 4 runs (25 to 28 atoms): 712 to 1,326 s each on 16 vCPUs (AMD EPYC, Intel Xeon).", "CCSD(T) of a molecule or a capped cluster in a triple-zeta basis, with MP2 in a quadruple-zeta one, in PySCF (3 atoms): 6 s on 8 vCPUs (AMD EPYC)."]}